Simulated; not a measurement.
{"formula": "RhBi4", "space_group": "P4/nbm", "property": "orbital make-up of the electronic states", "method": {"name": "r²SCAN+rVV10, with Löwdin's projections of the states", "program": "our DFT code", "known_error": "In our tests on 61 crystals, our DFT code and VASP agreed within 0.05 eV on a centre and 1 point on a share nine times in ten, but another choice of orbitals often changes a share by 10 to 60% of itself, and typically moves a centre by 0.1 eV, or by 0.3 for an early metal's d and 0.7 for a metal's p."}, "notes": ["Our DFT code projects the states on free atoms' orbitals, made orthogonal by Löwdin's method, and our own script averages over energy, so counts and shares are approximate.", "A shell's centre is the mean energy of the middle 80% of its filled states, over all its element's atoms, and its marks are the means around their 10% and 90% points. Its count includes its share of the bonds, so a formally empty shell has one too.", "Energies are from the Fermi level, and states are counted down to −12 eV, or −17 for Bi 6s and Bi 6p. A shell may have gaps between its marks, so its centre is a mean and needn't be a level. Weight in a distant band can pull a mark far out, and the centre too.", "Densities of states are of both spins, and are converged to about 5%, except beside narrow peaks and in dips. Those at the Fermi level are averaged over about 0.1 eV, so beside a steep edge they take in its tail.", "The rest of the states lies in shells that aren't named, such as most elements' outer s, or in no orbital, as between the atoms. Most metals' empty p shells aren't projected on, so their neighbours' counts and shares take in part of that weight.", "These states are calculated without spin–orbit coupling, which would split Bi 6p."], "structure": {"origin_choice": 2, "cell": {"a": 6.63, "c": 6.127}, "sites": [["Rh", "2a", 0.25, 0.25, 0], ["Bi", "8m", 0.0734, 0.9266, 0.2484]], "relaxed_in": "r²SCAN+rVV10", "starting_structure": "a calculated one from the Alexandria database"}, "values": {"filled_shells": {"Rh 4d": {"electrons_per_atom": 8.4, "centre_eV": -2.54, "lower_mark_eV": -4.1, "upper_mark_eV": -1.2}, "Bi 6s": {"electrons_per_atom": 1.9, "centre_eV": -11.02, "lower_mark_eV": -12.9, "upper_mark_eV": -5.8}, "Bi 6p": {"electrons_per_atom": 3.0, "centre_eV": -3.17, "lower_mark_eV": -7.2, "upper_mark_eV": -0.7}}, "states_at_the_fermi_level_per_eV_per_atom": 0.55, "mean_states_per_eV_per_atom_in_ranges_from_the_fermi_level": {"−1.5 to 0 eV": 0.57, "−0.3 to 0 eV": 0.44, "0 to 0.3 eV": 0.54, "0 to 1.5 eV": 0.46}, "shares_at_the_fermi_level_percent": {"Bi 6p": 68, "Rh 4d": 20, "Bi 6s": 8, "the rest": 3}, "states_at_the_fermi_level_per_eV_per_atom_of_its_element": {"Rh 4d": 0.54, "Bi 6s": 0.057, "Bi 6p": 0.47}}, "ground_state": {"method": "r²SCAN+rVV10", "program": "our DFT code", "energy_above_hull_meV_per_atom": 57, "magnetic_order": "none"}, "notes_on_the_results": {"notes": ["Within 1.5 eV of the Fermi level the density of states, per eV and atom and averaged over about 0.1 eV, is highest (0.81) at the lower end of that range. Within 1.5 eV of the Fermi level it is lowest (0.28) at +1.30 eV.", "The remaining notes are on the crystal's structure and ground state.", "Another structure of this formula, one from the Materials Project in space group Ia-3d, lies 52 meV per atom below the crystal.", "Spin–orbit coupling takes the ground state's density of states at the Fermi level from 0.55 to 0.41 per eV per atom."]}, "run_times": {"this_property": ["Our DFT code, r²SCAN+rVV10 single point with density of states (10 atoms, 6×6×6 k-mesh, 1,100-point k-mesh for the density of states): 38 s on 16 vCPUs (Intel Xeon)."]}}